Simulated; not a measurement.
{"formula": "Mg4CdTe5", "space_group": "P3m1", "property": "infrared spectrum", "method": {"name": "r²SCAN+rVV10, from the harmonic vibrations at Γ and the Born charges, with the response to a field in r²SCAN", "program": "dft", "known_error": "In our tests of r²SCAN on 200 measured infrared and Raman lines of 41 crystals, half of the frequencies were within 1.6% and nine in ten within 7%, soft ones worst, but no intensity was compared with a measurement."}, "notes": ["By symmetry, the optical modes are 19A1 + 19E, seen in both Raman and infrared spectra.", "Only a few kinds of bond are examined in naming a mode's motion, so it may also stretch others.", "The lines are at their harmonic, transverse frequencies. Stability away from Γ wasn't calculated. Intensities are areas, averaged over directions and for a mole of the formula as it's written. A relative one has the largest as 100. Brackets give the direction of the field that is absorbed. Only the main shares of the kinetic energy are given.", "The values leave out spin–orbit coupling.", "The remaining notes are on the crystal's structure and ground state.", "The gap in r²SCAN+rVV10 is typically 20 to 30% too narrow, by our tests.", "With spin–orbit coupling a gap in r²SCAN+rVV10 is usually too narrow, so it needn't be nearer the real one than the gap without."], "caution": "Some of these results are doubtful; see the notes after them.", "values": {"infrared_active_lines": 38, "strongest_line_cm-1": 242, "its_intensity_km_per_mol": 869, "total_intensity_km_per_mol": 2359, "highest_polar_longitudinal_frequency_cm-1": 289, "lines": [{"frequency_cm-1": 14, "symmetry": "E (⊥ c)", "relative_intensity": 0, "raman_active": true, "kinetic_energy": "Te 74%, Cd 16%"}, {"frequency_cm-1": 14, "symmetry": "E (⊥ c)", "relative_intensity": 0, "raman_active": true, "kinetic_energy": "Te 75%"}, {"frequency_cm-1": 23, "symmetry": "E (⊥ c)", "relative_intensity": 0, "raman_active": true, "kinetic_energy": "Te 65%, Cd 29%"}, {"frequency_cm-1": 26, "symmetry": "E (⊥ c)", "relative_intensity": 0, "raman_active": true, "kinetic_energy": "Te 82%"}, {"frequency_cm-1": 32, "symmetry": "E (⊥ c)", "relative_intensity": 0, "raman_active": true, "kinetic_energy": "Te 76%"}, {"frequency_cm-1": 32, "symmetry": "E (⊥ c)", "relative_intensity": 0, "raman_active": true, "kinetic_energy": "Te 76%"}, {"frequency_cm-1": 34, "symmetry": "A1 (∥ c)", "relative_intensity": 0, "raman_active": true, "kinetic_energy": "Te 75%"}, {"frequency_cm-1": 35, "symmetry": "E (⊥ c)", "relative_intensity": 0, "raman_active": true, "kinetic_energy": "Te 83%"}, {"frequency_cm-1": 35, "symmetry": "A1 (∥ c)", "relative_intensity": 0, "raman_active": true, "kinetic_energy": "Te 77%"}, {"frequency_cm-1": 38, "symmetry": "E (⊥ c)", "relative_intensity": 0, "raman_active": true, "kinetic_energy": "Te 84%, Mg 15%"}, {"frequency_cm-1": 40, "symmetry": "E (⊥ c)", "relative_intensity": 0, "raman_active": true, "kinetic_energy": "Te 84%, Mg 15%"}, {"frequency_cm-1": 63, "symmetry": "A1 (∥ c)", "relative_intensity": 0, "raman_active": true, "kinetic_energy": "Te 70%, Cd 23%"}, {"frequency_cm-1": 70, "symmetry": "A1 (∥ c)", "relative_intensity": 0, "raman_active": true, "kinetic_energy": "Te 86%"}, {"frequency_cm-1": 91, "symmetry": "A1 (∥ c)", "relative_intensity": 0, "raman_active": true, "kinetic_energy": "Te 83%"}, {"frequency_cm-1": 98, "symmetry": "A1 (∥ c)", "relative_intensity": 0, "raman_active": true, "kinetic_energy": "Te 90%"}, {"frequency_cm-1": 111, "symmetry": "A1 (∥ c)", "relative_intensity": 0, "raman_active": true, "kinetic_energy": "Te 85%"}, {"frequency_cm-1": 114, "symmetry": "A1 (∥ c)", "relative_intensity": 0, "raman_active": true, "kinetic_energy": "Te 93%"}, {"frequency_cm-1": 120, "symmetry": "A1 (∥ c)", "relative_intensity": 0, "raman_active": true, "kinetic_energy": "Te 94%"}, {"frequency_cm-1": 140, "symmetry": "E (⊥ c)", "relative_intensity": 1, "raman_active": true, "kinetic_energy": "Cd 50%, Te 50%", "motion": "stretches Cd–Te"}, {"frequency_cm-1": 141, "symmetry": "E (⊥ c)", "relative_intensity": 15, "raman_active": true, "kinetic_energy": "Cd 50%, Te 50%", "motion": "stretches Cd–Te"}, {"frequency_cm-1": 150, "symmetry": "A1 (∥ c)", "relative_intensity": 10, "raman_active": true, "kinetic_energy": "Cd 53%, Te 46%", "motion": "stretches Cd–Te"}, {"frequency_cm-1": 158, "symmetry": "A1 (∥ c)", "relative_intensity": 0, "raman_active": true, "kinetic_energy": "Cd 53%, Te 46%", "motion": "stretches Cd–Te"}, {"frequency_cm-1": 237, "symmetry": "E (⊥ c)", "relative_intensity": 0, "raman_active": true, "kinetic_energy": "Mg 85%, Te 15%", "motion": "stretches Mg–Te"}, {"frequency_cm-1": 238, "symmetry": "E (⊥ c)", "relative_intensity": 0, "raman_active": true, "kinetic_energy": "Mg 85%, Te 15%", "motion": "stretches Mg–Te"}, {"frequency_cm-1": 239, "symmetry": "E (⊥ c)", "relative_intensity": 0, "raman_active": true, "kinetic_energy": "Mg 85%, Te 15%", "motion": "stretches Mg–Te"}, {"frequency_cm-1": 240, "symmetry": "E (⊥ c)", "relative_intensity": 1, "raman_active": true, "kinetic_energy": "Mg 84%, Te 16%", "motion": "stretches Mg–Te"}, {"frequency_cm-1": 241, "symmetry": "E (⊥ c)", "relative_intensity": 1, "raman_active": true, "kinetic_energy": "Mg 84%, Te 16%", "motion": "stretches Mg–Te"}, {"frequency_cm-1": 242, "symmetry": "E (⊥ c)", "relative_intensity": 100, "raman_active": true, "kinetic_energy": "Mg 84%, Te 16%", "motion": "stretches Mg–Te"}, {"frequency_cm-1": 244, "symmetry": "A1 (∥ c)", "relative_intensity": 88, "raman_active": true, "kinetic_energy": "Mg 86%", "motion": "stretches Mg–Te"}, {"frequency_cm-1": 245, "symmetry": "E (⊥ c)", "relative_intensity": 25, "raman_active": true, "kinetic_energy": "Mg 84%, Te 16%", "motion": "stretches Mg–Te"}, {"frequency_cm-1": 245, "symmetry": "E (⊥ c)", "relative_intensity": 27, "raman_active": true, "kinetic_energy": "Mg 84%, Te 16%", "motion": "stretches Mg–Te"}, {"frequency_cm-1": 268, "symmetry": "A1 (∥ c)", "relative_intensity": 0, "raman_active": true, "kinetic_energy": "Mg 97%", "motion": "stretches Mg–Te"}, {"frequency_cm-1": 271, "symmetry": "A1 (∥ c)", "relative_intensity": 0, "raman_active": true, "kinetic_energy": "Mg 95%", "motion": "stretches Mg–Te"}, {"frequency_cm-1": 274, "symmetry": "A1 (∥ c)", "relative_intensity": 0, "raman_active": true, "kinetic_energy": "Mg 92%", "motion": "stretches Mg–Te"}, {"frequency_cm-1": 278, "symmetry": "A1 (∥ c)", "relative_intensity": 0, "raman_active": true, "kinetic_energy": "Mg 89%", "motion": "stretches Mg–Te"}, {"frequency_cm-1": 279, "symmetry": "A1 (∥ c)", "relative_intensity": 0, "raman_active": true, "kinetic_energy": "Mg 89%", "motion": "stretches Mg–Te"}, {"frequency_cm-1": 283, "symmetry": "A1 (∥ c)", "relative_intensity": 0, "raman_active": true, "kinetic_energy": "Mg 87%", "motion": "stretches Mg–Te"}, {"frequency_cm-1": 286, "symmetry": "A1 (∥ c)", "relative_intensity": 0, "raman_active": true, "kinetic_energy": "Mg 85%", "motion": "stretches Mg–Te"}]}, "structure": {"cell": {"a": 4.57, "c": 37.234}, "sites": [["Mg", "1a", 0, 0, 0], ["Mg", "1a", 0, 0, 0.199], ["Mg", "1a", 0, 0, 0.3981], ["Mg", "1a", 0, 0, 0.5997], ["Mg", "1a", 0, 0, 0.8012], ["Mg", "1b", "1/3", "2/3", 0.0995], ["Mg", "1b", "1/3", "2/3", 0.2986], ["Mg", "1b", "1/3", "2/3", 0.9005], ["Cd", "1b", "1/3", "2/3", 0.498], ["Cd", "1b", "1/3", "2/3", 0.6995], ["Te", "1a", 0, 0, 0.124], ["Te", "1a", 0, 0, 0.323], ["Te", "1a", 0, 0, 0.5247], ["Te", "1a", 0, 0, 0.7261], ["Te", "1a", 0, 0, 0.925], ["Te", "1b", "1/3", "2/3", 0.0245], ["Te", "1b", "1/3", "2/3", 0.2235], ["Te", "1b", "1/3", "2/3", 0.4221], ["Te", "1b", "1/3", "2/3", 0.6236], ["Te", "1b", "1/3", "2/3", 0.8254]], "relaxed_in": "r²SCAN+rVV10", "starting_structure": "a calculated one from the Alexandria database"}, "ground_state": {"method": "r²SCAN+rVV10", "program": "dft", "energy_above_hull_meV_per_atom": 1, "magnetic_order": "none"}, "notes_on_the_results": {"notes": ["The second strongest line, at 244 cm⁻¹, is 88% as strong as the strongest, so a small error could make them change places.", "The Born charges, as means over directions and each element's atoms, are 1.94 for Mg, 2.06 for Cd and −1.96 for Te.", "The lowest vibration at Γ, at 14 cm⁻¹, is too near zero to tell whether the crystal would distort.", "The remaining notes are on the crystal's structure and ground state.", "The ground state's band edges weren't searched for again with spin–orbit coupling, so its gap with that may be too wide."]}, "run_times": {"this_property": ["r²SCAN+rVV10 finite-difference Γ-point phonons with their ground state (20 atoms, 36 k-points): 4.3 min on 16 vCPUs (AMD EPYC).", "r²SCAN DFPT permittivity and Born charges with their ground state (20 atoms, 36 k-points, further k-points of its own for the field's response): 4.5 min on 4 vCPUs (AMD EPYC 9R45).", "Together these used 88 vCPU-minutes."]}}